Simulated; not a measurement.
{"material": "amorphous SiO₂/largely crystalline HfO₂ with an oxide layer of 50% Hg and 50% Ta", "family": "dipole layers between amorphous silica and largely crystalline hafnia", "design": {"dopant": "Hg", "codopant": "Ta", "share": 50}, "added_cations_1e14_per_cm2": {"Hg": 3.63, "Ta": 3.63}, "method": "Learned potentials made this structure. NEP89 quenched the two films, and PET-MAD relaxed them, and then, with every mass set to 25 u, melted the middle of the stack at 5000 K, held it at 3200 K for 4.5 ps, cooled it to 1400 K in 9 ps and then to 100 K, and relaxed it. r²SCAN at 500 eV (PAW, Γ point, dipole correction) then relaxed it for up to 12 steps, towards 0.12 eV/Å. Atoms tagged 0 stayed where the potentials put them, and those tagged 2 moved as one body. The undoped stacks' and crystalline oxides' values were calculated beforehand in the DFT code, with the same PAW files. A threshold shift is the vacuum step of a blank, which is the same stack with a layer of HfO₂, less this stack's.", "check_against_measurements": "This method missed its check: for six elements, differences between mean shifts were 0.32 V off, where 0.25 was allowed and predicting no change gives 0.44. That supports a large change's direction, and not its size. The other quantities are unchecked. No measured shift was compared for Hg.", "limits": "There is no silicon channel, gate metal or fixed charge, and the layer was put at the interface by hand. The potentials have no explicit long-range electrostatics. PET-MAD's energies favour large dipoles more than r²SCAN's do, so it probably exaggerates differences between layers. The slab's free faces can set its gap. The melt's height is fixed by an assumed volume for each oxide, which the added thickness mostly repeats.", "note": "This is one small glass. Its step scatters from glass to glass by 0.6 to 1.2 V, depending on the layer, so only the mean of many is a prediction. A state's shares are as the DFT code divides it among the atoms, and another division would give other shares.", "zero_of_the_shifts": "The blank only adds HfO₂ to HfO₂, which should shift nothing, yet its vacuum step lies 0.26 ± 0.05 V from that of the stack with no layer, for an unknown cause. So the zero of these shifts is unsure by about that much, and those from the blank were mostly more negative than the measured ones.", "r2SCAN": {"vacuum_step_hafnia_less_silica_eV": -0.527, "slab_gap_eV": 0.499, "highest_filled_state_shares": {"O": 0.96, "Si": 0.0, "Hf": 0.04, "Ta": 0.0, "Hg": 0.0}, "lowest_empty_state_shares": {"O": 0.47, "Si": 0.01, "Hf": 0.02, "Ta": 0.03, "Hg": 0.47}, "threshold_shift_V": -1.133, "largest_force_left_eV_per_angstrom": 0.299, "dopants": {"Hg": {"effective_coordination_number": 2.52, "oxygen_bond_angstrom": 2.097, "share_of_its_oxygens_on_Si": 0.3, "share_of_its_oxygens_on_Hf": 0.5}, "Ta": {"effective_coordination_number": 5.01, "oxygen_bond_angstrom": 1.945, "share_of_its_oxygens_on_Si": 0.1, "share_of_its_oxygens_on_Hf": 0.76}}, "Si_O_Si_bridges": 45, "oxygens_on_one_Si": 6, "O_O_bonds": 0}, "structure_from_the_learned_potentials": {"cell_angstrom": [10.5, 10.5, 29.0], "elements": "O O O O O O Si O O O O Si O Si O O O O O O Si Si O O O Si O O Si Si O O Si O O O Si Si O O O Si O Si O Si O O O O O Si Si Si O O Si Si O Si O Si O Si O O O Si O O O Si O Hf Hf O O Hf O Hf Hf O O Hf O O Hf O O O O O Hf Hf Hf O O O O O O Hf O Hf O O O Hf O Hf O Hf Hf Hf O O Hf O O O O O O Hf O O O O O O O O Hf O O O Hf Hf O O Hf Hf O O Ta O Ta O O O O O Ta O Ta O Hg Hg O Hg O O O Hg O O", "tags": "0111001010010010101010111001010000101100101101000110011100100100110111011222112211222222211111112221222212221112211111212111122211211221212221111111111111111111111111", "positions_angstrom": [[5.513, 0.102, 5.32], [9.662, 0.651, 9.579], [10.334, 6.425, 11.861], [6.084, 6.841, 10.23], [1.048, 9.253, 6.083], [4.401, 6.578, 8.208], [4.304, 3.682, 9.422], [0.268, 1.223, 5.279], [6.542, 1.671, 12.072], [9.171, 1.807, 7.265], [7.974, 6.078, 5.151], [5.668, 2.96, 11.766], [6.774, 4.021, 6.129], [9.333, 6.546, 7.892], [10.038, 8.797, 10.626], [2.059, 8.61, 8.397], [7.408, 10.101, 17.911], [5.366, 3.629, 8.21], [9.232, 6.626, 9.505], [2.837, 3.448, 8.77], [5.146, 7.657, 9.16], [8.251, 4.642, 5.929], [4.275, 5.036, 10.342], [5.138, 5.964, 12.729], [4.849, 3.382, 13.108], [6.03, 10.327, 8.334], [4.247, 4.987, 6.166], [6.341, 0.114, 9.89], [10.263, 1.562, 8.417], [2.523, 8.642, 9.927], [8.074, 7.434, 7.338], [4.642, 2.486, 5.912], [9.298, 1.867, 5.645], [9.106, 3.44, 5.207], [8.324, 10.463, 11.647], [2.879, 0.58, 5.819], [6.736, 0.191, 11.468], [1.376, 6.08, 11.489], [4.71, 0.629, 7.793], [7.489, 8.835, 5.224], [3.04, 0.485, 12.628], [4.408, 0.924, 6.203], [1.919, 7.385, 10.708], [1.913, 0.736, 11.52], [7.22, 0.104, 7.28], [4.978, 4.804, 13.932], [5.75, 8.758, 8.097], [9.016, 5.047, 7.318], [2.831, 7.26, 6.263], [1.925, 2.246, 10.931], [2.164, 10.129, 10.382], [1.318, 0.357, 6.199], [1.547, 7.996, 6.99], [1.576, 3.37, 9.825], [2.194, 5.786, 12.83], [1.369, 4.794, 10.517], [7.268, 7.373, 5.904], [4.265, 6.544, 6.586], [6.156, 9.574, 12.48], [5.257, 3.793, 6.598], [1.049, 0.831, 7.736], [5.552, 5.626, 11.19], [5.643, 7.14, 5.944], [7.098, 10.354, 5.668], [4.726, 2.546, 10.505], [4.122, 8.495, 10.07], [0.276, 7.023, 7.272], [9.762, 10.346, 10.973], [3.712, 4.977, 14.937], [0.238, 2.982, 9.022], [8.124, 0.929, 5.007], [9.359, 7.356, 10.967], [0.047, 1.15, 15.427], [0.452, 1.871, 23.562], [0.453, 7.126, 23.561], [5.705, 3.024, 23.984], [6.996, 9.837, 15.219], [6.833, 2.845, 17.583], [9.206, 8.275, 23.985], [9.204, 9.711, 22.457], [3.321, 4.172, 16.832], [5.657, 1.519, 18.739], [2.198, 8.273, 23.987], [7.452, 7.127, 23.566], [7.452, 0.622, 21.976], [3.952, 0.621, 21.974], [2.203, 4.46, 22.464], [5.703, 8.275, 23.993], [9.203, 5.833, 23.934], [5.715, 4.585, 20.293], [2.005, 0.533, 18.011], [1.84, 5.308, 17.795], [7.533, 5.492, 19.792], [0.555, 4.115, 19.263], [7.252, 0.62, 19.775], [9.079, 10.012, 20.165], [7.456, 3.348, 22.169], [3.953, 5.873, 21.979], [0.456, 5.864, 21.981], [4.978, 2.958, 16.735], [0.454, 3.338, 22.172], [3.952, 7.124, 23.565], [5.7, 0.584, 23.931], [2.202, 9.708, 22.456], [10.052, 6.441, 18.138], [0.453, 8.588, 22.163], [2.205, 5.831, 23.935], [5.704, 4.464, 22.46], [4.453, 9.654, 18.159], [4.082, 8.781, 19.878], [2.451, 2.299, 16.106], [5.702, 9.712, 22.462], [9.206, 4.462, 22.463], [8.813, 8.522, 18.46], [0.086, 3.462, 17.323], [0.564, 2.14, 19.436], [3.944, 1.305, 17.708], [5.76, 9.828, 20.418], [2.201, 3.02, 23.992], [8.055, 7.323, 19.774], [3.953, 3.346, 22.175], [7.217, 7.239, 14.632], [4.707, 0.355, 16.053], [3.978, 5.549, 19.71], [2.3, 9.795, 20.389], [9.202, 0.581, 23.929], [3.954, 8.595, 22.176], [0.452, 0.614, 21.978], [4.556, 5.57, 17.677], [9.405, 8.605, 16.481], [7.452, 5.874, 21.981], [7.946, 2.352, 19.177], [8.892, 10.486, 15.883], [9.203, 3.023, 23.989], [5.701, 5.833, 23.934], [2.171, 4.673, 20.36], [7.453, 1.878, 23.558], [0.596, 0.136, 19.698], [7.452, 8.595, 22.175], [2.201, 0.579, 23.928], [3.952, 1.874, 23.56], [6.062, 6.272, 16.419], [2.707, 7.284, 19.259], [6.529, 4.301, 11.322], [0.702, 1.692, 17.107], [4.887, 7.877, 15.924], [5.743, 9.361, 16.653], [3.089, 3.053, 18.468], [5.151, 7.138, 19.905], [7.188, 4.881, 17.781], [8.106, 7.62, 11.943], [0.41, 8.74, 18.811], [7.566, 8.66, 13.521], [7.01, 7.732, 17.36], [1.27, 7.214, 17.962], [9.903, 0.428, 17.763], [2.87, 1.398, 14.358], [2.007, 6.847, 14.497], [9.284, 4.583, 20.234], [8.951, 3.987, 15.491], [7.988, 2.052, 16.146], [6.241, 4.85, 14.944], [1.728, 7.776, 16.241], [9.352, 6.558, 15.63], [0.364, 0.471, 11.973], [9.146, 9.472, 14.033]]}, "structure_after_r2SCAN": {"cell_angstrom": [10.5, 10.5, 29.0], "elements": "O O O O O O Si O O O O Si O Si O O O O O O Si Si O O O Si O O Si Si O O Si O O O Si Si O O O Si O Si O Si O O O O O Si Si Si O O Si Si O Si O Si O Si O O O Si O O O Si O Hf Hf O O Hf O Hf Hf O O Hf O O Hf O O O O O Hf Hf Hf O O O O O O Hf O Hf O O O Hf O Hf O Hf Hf Hf O O Hf O O O O O O Hf O O O O O O O O Hf O O O Hf Hf O O Hf Hf O O Ta O Ta O O O O O Ta O Ta O Hg Hg O Hg O O O Hg O O", "tags": "0111001010010010101010111001010000101100101101000110011100100100110111011222112211222222211111112221222212221112211111212111122211211221212221111111111111111111111111", "positions_angstrom": [[5.513, 0.102, 5.32], [9.652, 0.642, 9.568], [10.393, 6.44, 11.878], [6.127, 6.826, 10.178], [1.048, 9.253, 6.083], [4.401, 6.578, 8.208], [4.305, 3.665, 9.414], [0.268, 1.223, 5.279], [6.606, 1.667, 12.044], [9.171, 1.807, 7.265], [7.974, 6.078, 5.151], [5.707, 2.937, 11.714], [6.774, 4.021, 6.129], [9.333, 6.546, 7.892], [10.1, 8.784, 10.606], [2.059, 8.61, 8.397], [7.199, 10.06, 17.757], [5.366, 3.629, 8.21], [9.268, 6.598, 9.507], [2.837, 3.448, 8.77], [5.159, 7.654, 9.144], [8.251, 4.642, 5.929], [4.305, 5.018, 10.345], [5.294, 5.954, 12.687], [4.922, 3.381, 13.08], [6.03, 10.327, 8.334], [4.247, 4.987, 6.166], [6.356, 0.15, 9.868], [10.263, 1.562, 8.417], [2.552, 8.657, 9.918], [8.074, 7.434, 7.338], [4.642, 2.486, 5.912], [9.298, 1.867, 5.645], [9.106, 3.44, 5.207], [8.325, 10.379, 11.609], [2.879, 0.58, 5.819], [6.75, 0.184, 11.427], [1.434, 6.091, 11.492], [4.71, 0.629, 7.793], [7.489, 8.835, 5.224], [3.037, 0.542, 12.63], [4.408, 0.924, 6.203], [1.97, 7.405, 10.732], [1.914, 0.755, 11.503], [7.22, 0.104, 7.28], [5.142, 4.793, 13.862], [5.75, 8.758, 8.097], [9.016, 5.047, 7.318], [2.831, 7.26, 6.263], [1.917, 2.268, 10.936], [2.202, 10.149, 10.375], [1.318, 0.357, 6.199], [1.547, 7.996, 6.99], [1.574, 3.383, 9.82], [2.277, 5.792, 12.829], [1.402, 4.81, 10.522], [7.268, 7.373, 5.904], [4.265, 6.544, 6.586], [6.134, 9.556, 12.401], [5.257, 3.793, 6.598], [1.049, 0.831, 7.736], [5.623, 5.602, 11.122], [5.643, 7.14, 5.944], [7.098, 10.354, 5.668], [4.724, 2.521, 10.496], [4.15, 8.495, 10.068], [0.276, 7.023, 7.272], [9.782, 10.326, 10.944], [3.983, 5.119, 14.961], [0.232, 2.982, 9.034], [8.124, 0.929, 5.007], [9.421, 7.345, 10.945], [-0.223, 1.222, 15.361], [0.234, 1.748, 23.422], [0.235, 7.003, 23.42], [5.487, 2.902, 23.843], [6.842, 9.721, 15.084], [6.584, 2.811, 17.619], [8.988, 8.153, 23.844], [8.985, 9.588, 22.316], [3.174, 4.139, 16.708], [5.435, 1.437, 18.706], [1.979, 8.151, 23.846], [7.234, 7.005, 23.425], [7.234, 0.499, 21.835], [3.734, 0.499, 21.833], [1.985, 4.337, 22.323], [5.485, 8.152, 23.852], [8.985, 5.711, 23.793], [5.504, 4.379, 20.155], [1.826, 0.55, 17.904], [1.567, 5.226, 17.584], [7.201, 5.582, 19.739], [0.231, 4.089, 19.18], [7.053, 0.535, 19.714], [8.9, 9.956, 20.013], [7.238, 3.225, 22.028], [3.734, 5.75, 21.838], [0.238, 5.742, 21.84], [4.797, 2.874, 16.576], [0.236, 3.216, 22.031], [3.734, 7.001, 23.424], [5.482, 0.461, 23.79], [1.983, 9.586, 22.315], [9.808, 6.426, 17.699], [0.234, 8.466, 22.022], [1.987, 5.709, 23.794], [5.486, 4.342, 22.319], [4.269, 9.5, 18.022], [3.964, 8.573, 19.761], [2.199, 2.363, 16.065], [5.484, 9.59, 22.321], [8.988, 4.34, 22.322], [8.649, 8.564, 18.356], [-0.309, 3.452, 17.201], [0.408, 2.126, 19.242], [3.784, 1.267, 17.642], [5.58, 9.671, 20.264], [1.982, 2.898, 23.851], [8.014, 7.304, 19.641], [3.735, 3.224, 22.034], [7.471, 7.109, 14.492], [4.535, 0.33, 15.981], [3.763, 5.258, 19.623], [2.131, 9.657, 20.22], [8.983, 0.458, 23.788], [3.735, 8.473, 22.035], [0.234, 0.492, 21.837], [4.318, 5.565, 17.593], [9.247, 8.713, 16.391], [7.233, 5.751, 21.84], [7.779, 2.232, 19.086], [8.653, 10.543, 15.834], [8.985, 2.9, 23.848], [5.483, 5.71, 23.793], [1.884, 4.58, 20.204], [7.235, 1.755, 23.418], [0.465, 0.058, 19.596], [7.234, 8.473, 22.034], [1.983, 0.456, 23.787], [3.734, 1.751, 23.419], [5.784, 6.168, 16.384], [2.548, 7.128, 19.099], [6.579, 4.26, 11.242], [0.46, 1.699, 17.039], [4.8, 7.819, 15.672], [5.56, 9.299, 16.532], [3.176, 3.212, 18.437], [5.062, 6.91, 19.744], [6.959, 4.843, 17.715], [8.137, 7.614, 11.875], [0.246, 8.618, 18.685], [7.591, 8.694, 13.415], [6.797, 7.639, 17.234], [1.184, 7.164, 17.792], [9.71, 0.399, 17.686], [2.747, 1.401, 14.363], [2.123, 6.902, 14.462], [8.98, 4.575, 20.058], [8.574, 3.917, 15.581], [7.674, 1.992, 16.13], [6.416, 4.785, 14.894], [1.788, 7.849, 16.191], [8.932, 6.64, 15.827], [0.368, 0.468, 11.95], [9.071, 9.586, 13.952]]}, "run_times": ["melt and quench of 2 cells with the learned potential PET-MAD, 64 runs (166 atoms): 2,967 to 5,848 s each on 4 vCPUs (AMD EPYC, Intel Xeon).", "r²SCAN relaxation, 120 runs (166 atoms): 178 to 1,209 s each on 16 vCPUs (AMD EPYC, Intel Xeon).", "HSE06 single point, 3 runs (166 atoms): 631 to 930 s each on 16 vCPUs (AMD EPYC, Intel Xeon)."]}